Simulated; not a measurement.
{"formula": "Cu3OF5", "space_group": "P-1", "property": "orbital make-up of the electronic states", "method": {"name": "r²SCAN, with Löwdin's projections of the states", "program": "our DFT code", "known_error": "In our tests on 61 crystals, our DFT code and VASP agreed within 0.05 eV on a centre and 1 point on a share nine times in ten, but another choice of orbitals often changes a share by 10 to 60% of itself, and typically moves a centre by 0.1 eV, or by 0.3 for an early metal's d and 0.7 for a metal's p."}, "notes": ["Our DFT code projects the states on free atoms' orbitals, made orthogonal by Löwdin's method, and our own script averages over energy, so counts and shares are approximate.", "A shell's centre is the mean energy of the middle 80% of its filled states, over all its element's atoms, and its marks are the means around their 10% and 90% points. Its count includes its share of the bonds, so a formally empty shell has one too.", "What a shell has below the lowest energy that is counted, as in the 2s bands of N, O and F, is left out, so its count can be short.", "Energies are from the valence-band top, and states are counted down to −12 eV. A shell may have gaps between its marks, so its centre is a mean and needn't be a level. Weight in a distant band can pull a mark far out, and the centre too.", "The shares of the highest filled and the lowest empty state are means over any states that are degenerate with them. Those within 0.3 eV can differ, since a flatter band nearby can outweigh that state.", "The rest of the states lies in shells that aren't named, such as most elements' outer s, or in no orbital, as between the atoms. Most metals' empty p shells aren't projected on, so their neighbours' counts and shares take in part of that weight.", "The remaining notes are on the crystal's structure and ground state.", "r²SCAN can choose the wrong magnetic order, or give one to a crystal that really has none."], "caution": "The crystal's structure or ground state is in some doubt; see the notes after the results.", "values": {"filled_shells": {"Cu 3d": {"electrons_per_atom": 9.0, "centre_eV": -2.52, "lower_mark_eV": -5.6, "upper_mark_eV": -0.8}, "O 2p": {"electrons_per_atom": 5.0, "centre_eV": -2.53, "lower_mark_eV": -5.7, "upper_mark_eV": -0.2}, "F 2p": {"electrons_per_atom": 5.7, "centre_eV": -4.55, "lower_mark_eV": -6.6, "upper_mark_eV": -2.0}}, "shares_within_0.3_eV_of_the_valence_band_top_percent": {"Cu 3d": 47, "O 2p": 38, "F 2p": 12, "the rest": 2}, "shares_within_0.3_eV_of_the_conduction_band_bottom_percent": {"Cu 3d": 58, "F 2p": 22, "O 2p": 16, "the rest": 4}, "shares_of_the_highest_filled_state_percent": {"O 2p": 70, "Cu 3d": 24, "F 2p": 5, "the rest": 2}, "shares_of_the_lowest_empty_state_percent": {"Cu 3d": 69, "F 2p": 27, "O 2p": 1, "the rest": 3}}, "structure": {"cell": {"a": 5.265, "b": 5.647, "c": 7.113, "alpha": 78.88, "beta": 75.46, "gamma": 73.93}, "sites": [["Cu", "1a", 0, 0, 0], ["Cu", "1b", 0, 0, 0.5], ["Cu", "2i", 0.3124, 0.3042, 0.1569], ["Cu", "2i", 0.3433, 0.3437, 0.6712], ["O", "2i", 0.0904, 0.0865, 0.2073], ["F", "2i", 0.014, 0.5935, 0.1742], ["F", "2i", 0.2347, 0.2069, 0.4922], ["F", "2i", 0.2995, 0.7109, 0.4876], ["F", "2i", 0.3612, 0.9698, 0.8625], ["F", "2i", 0.4595, 0.4773, 0.8455]], "relaxed_in": "r²SCAN", "starting_structure": "a calculated one from the Materials Project"}, "ground_state": {"method": "r²SCAN", "program": "our DFT code", "energy_above_hull_meV_per_atom": 81, "magnetic_order": "antiferromagnetic"}, "notes_on_the_results": {"notes": ["The remaining notes are on the crystal's structure and ground state.", "Another structure of this formula, one from the Materials Project in space group P-1 too but with its atoms arranged differently, lies 10 meV per atom below the crystal.", "Without a U, the gap in r²SCAN of a compound with moments on an open d shell can be several times too narrow."]}, "run_times": {"this_property": ["Our DFT code, r²SCAN single point with density of states (36 atoms, 90 k-points, 528-point k-mesh for the density of states, spin-polarised): 8.1 min on 16 vCPUs (Intel Xeon)."]}}